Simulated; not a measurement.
{"formula": "AgVF5", "space_group": "C2/c", "property": "infrared spectrum", "method": {"name": "r²SCAN+U (U = 1 eV on V), from the harmonic vibrations at Γ and the Born charges, with those charges from Berry phases, and with the electronic permittivity in HSE06", "program": "dft", "known_error": "In our tests of r²SCAN on 200 measured infrared and Raman lines of 41 crystals, half of the frequencies were within 1.6% and nine in ten within 7%, soft ones worst, but no intensity was compared with a measurement; none of those tests was on a magnet."}, "notes": ["In our tests HSE06's electronic permittivity was 5% below the measured one in MnO, and 7 to 25% below PBEsol+U's in four oxides.", "By symmetry, the optical modes are 8Ag + 10Bg, seen in Raman spectra alone; and 10Au + 11Bu, seen in infrared spectra alone.", "Only a few kinds of bond are examined in naming a mode's motion, so it may also stretch others.", "The lines are at their harmonic, transverse frequencies, and a negative one is imaginary. Stability away from Γ wasn't calculated. Intensities are areas, averaged over directions and for a mole of the formula as it's written. A relative one has the largest as 100, and is null where symmetry forbids the line. Brackets give the direction of the field that is absorbed. Only the main shares of the kinetic energy are given.", "The remaining notes are on the crystal's structure and ground state.", "In our tests on five chlorides and bromides, the gap in r²SCAN with a U was up to 1.5 eV too narrow. We have tested no fluoride, whose gap may be several eV too narrow.", "r²SCAN+U can choose the wrong magnetic order, or give one to a crystal that really has none.", "A U can give moments to a compound with one d electron that really has none, as it does the metal SrVO₃, and VO₂, whose ions really pair."], "caution": "Some of these results are doubtful; see the notes after them.", "values": {"infrared_active_lines": 21, "strongest_line_cm-1": null, "as_calculated_for_the_unstable_structure": {"strongest_line_cm-1": 660, "its_intensity_km_per_mol": 918, "total_intensity_km_per_mol": 3045, "highest_polar_longitudinal_frequency_cm-1": 780, "lines": [{"frequency_cm-1": -30, "symmetry": "Bg", "relative_intensity": null, "raman_active": true, "kinetic_energy": "F 97%"}, {"frequency_cm-1": 43, "symmetry": "Bu (⊥ b)", "relative_intensity": 11, "raman_active": false, "kinetic_energy": "F 73%, Ag 26%"}, {"frequency_cm-1": 44, "symmetry": "Bg", "relative_intensity": null, "raman_active": true, "kinetic_energy": "F 71%, Ag 29%"}, {"frequency_cm-1": 47, "symmetry": "Ag", "relative_intensity": null, "raman_active": true, "kinetic_energy": "Ag 67%, F 33%"}, {"frequency_cm-1": 83, "symmetry": "Ag", "relative_intensity": null, "raman_active": true, "kinetic_energy": "F 91%"}, {"frequency_cm-1": 84, "symmetry": "Bg", "relative_intensity": null, "raman_active": true, "kinetic_energy": "Ag 95%"}, {"frequency_cm-1": 91, "symmetry": "Bu (⊥ b)", "relative_intensity": 0, "raman_active": false, "kinetic_energy": "F 76%, V 18%"}, {"frequency_cm-1": 95, "symmetry": "Au (∥ b)", "relative_intensity": 5, "raman_active": false, "kinetic_energy": "F 46%, Ag 46%"}, {"frequency_cm-1": 110, "symmetry": "Au (∥ b)", "relative_intensity": 2, "raman_active": false, "kinetic_energy": "F 68%, V 24%"}, {"frequency_cm-1": 112, "symmetry": "Bu (⊥ b)", "relative_intensity": 4, "raman_active": false, "kinetic_energy": "Ag 47%, F 39%"}, {"frequency_cm-1": 117, "symmetry": "Ag", "relative_intensity": null, "raman_active": true, "kinetic_energy": "F 78%, Ag 22%"}, {"frequency_cm-1": 126, "symmetry": "Au (∥ b)", "relative_intensity": 0, "raman_active": false, "kinetic_energy": "F 97%"}, {"frequency_cm-1": 129, "symmetry": "Bg", "relative_intensity": null, "raman_active": true, "kinetic_energy": "Ag 72%, F 28%"}, {"frequency_cm-1": 130, "symmetry": "Bu (⊥ b)", "relative_intensity": 3, "raman_active": false, "kinetic_energy": "V 41%, Ag 31%, F 28%"}, {"frequency_cm-1": 181, "symmetry": "Au (∥ b)", "relative_intensity": 0, "raman_active": false, "kinetic_energy": "F 93%"}, {"frequency_cm-1": 183, "symmetry": "Bu (⊥ b)", "relative_intensity": 2, "raman_active": false, "kinetic_energy": "F 94%"}, {"frequency_cm-1": 185, "symmetry": "Ag", "relative_intensity": null, "raman_active": true, "kinetic_energy": "F 99%"}, {"frequency_cm-1": 187, "symmetry": "Bg", "relative_intensity": null, "raman_active": true, "kinetic_energy": "F 99%"}, {"frequency_cm-1": 230, "symmetry": "Au (∥ b)", "relative_intensity": 1, "raman_active": false, "kinetic_energy": "F 84%, V 16%"}, {"frequency_cm-1": 249, "symmetry": "Au (∥ b)", "relative_intensity": 0, "raman_active": false, "kinetic_energy": "F 76%, V 23%"}, {"frequency_cm-1": 252, "symmetry": "Bu (⊥ b)", "relative_intensity": 12, "raman_active": false, "kinetic_energy": "F 74%, V 26%"}, {"frequency_cm-1": 257, "symmetry": "Ag", "relative_intensity": null, "raman_active": true, "kinetic_energy": "F 100%"}, {"frequency_cm-1": 261, "symmetry": "Bg", "relative_intensity": null, "raman_active": true, "kinetic_energy": "F 99%"}, {"frequency_cm-1": 269, "symmetry": "Ag", "relative_intensity": null, "raman_active": true, "kinetic_energy": "F 99%"}, {"frequency_cm-1": 275, "symmetry": "Bu (⊥ b)", "relative_intensity": 16, "raman_active": false, "kinetic_energy": "F 64%, V 34%"}, {"frequency_cm-1": 285, "symmetry": "Bg", "relative_intensity": null, "raman_active": true, "kinetic_energy": "F 100%"}, {"frequency_cm-1": 289, "symmetry": "Bu (⊥ b)", "relative_intensity": 4, "raman_active": false, "kinetic_energy": "F 75%, V 24%"}, {"frequency_cm-1": 297, "symmetry": "Au (∥ b)", "relative_intensity": 3, "raman_active": false, "kinetic_energy": "F 72%, V 27%"}, {"frequency_cm-1": 436, "symmetry": "Au (∥ b)", "relative_intensity": 1, "raman_active": false, "kinetic_energy": "V 87%", "motion": "stretches V–F"}, {"frequency_cm-1": 480, "symmetry": "Bu (⊥ b)", "relative_intensity": 62, "raman_active": false, "kinetic_energy": "F 90%", "motion": "stretches V–F"}, {"frequency_cm-1": 487, "symmetry": "Ag", "relative_intensity": null, "raman_active": true, "kinetic_energy": "F 100%", "motion": "stretches V–F"}, {"frequency_cm-1": 492, "symmetry": "Bg", "relative_intensity": null, "raman_active": true, "kinetic_energy": "F 100%", "motion": "stretches V–F"}, {"frequency_cm-1": 532, "symmetry": "Bu (⊥ b)", "relative_intensity": 11, "raman_active": false, "kinetic_energy": "F 55%, V 45%", "motion": "stretches V–F"}, {"frequency_cm-1": 538, "symmetry": "Bg", "relative_intensity": null, "raman_active": true, "kinetic_energy": "F 100%", "motion": "stretches V–F"}, {"frequency_cm-1": 546, "symmetry": "Au (∥ b)", "relative_intensity": 89, "raman_active": false, "kinetic_energy": "F 56%, V 44%", "motion": "stretches V–F"}, {"frequency_cm-1": 615, "symmetry": "Ag", "relative_intensity": null, "raman_active": true, "kinetic_energy": "F 100%", "motion": "stretches V–F"}, {"frequency_cm-1": 646, "symmetry": "Bg", "relative_intensity": null, "raman_active": true, "kinetic_energy": "F 100%", "motion": "stretches V–F"}, {"frequency_cm-1": 660, "symmetry": "Bu (⊥ b)", "relative_intensity": 100, "raman_active": false, "kinetic_energy": "F 58%, V 42%", "motion": "stretches V–F"}, {"frequency_cm-1": 668, "symmetry": "Au (∥ b)", "relative_intensity": 5, "raman_active": false, "kinetic_energy": "F 57%, V 43%", "motion": "stretches V–F"}]}}, "structure": {"cell": {"a": 8.879, "b": 6.523, "c": 7.658, "beta": 112.26}, "sites": [["Ag", "4e", 0, 0.5201, 0.25], ["V", "4a", 0, 0, 0], ["F", "4e", 0, 0.9609, 0.25], ["F", "8f", 0.0529, 0.2764, 0.5018], ["F", "8f", 0.2089, 0.0678, 0.0999]], "relaxed_in": "r²SCAN+U (U = 1 eV on V)", "starting_structure": "a calculated one from the Open Quantum Materials Database"}, "ground_state": {"method": "r²SCAN+U", "program": "dft", "energy_above_hull_meV_per_atom": 0, "magnetic_order": "antiferromagnetic", "kind_of_order_is_decided_in_this_method": false}, "notes_on_the_results": {"notes": ["The second strongest line, at 546 cm⁻¹, is 89% as strong as the strongest, so a small error could make them change places. No line or strength counts as a value, since the structure is unstable.", "The Born charges, as means over directions and each element's atoms, are 1.33 for Ag, 4.75 for V and −1.21 for F. A line's dipole needn't follow from the mean Born charges, since their principal values run from −2.98 to −0.43 for F.", "An imaginary frequency means that in r²SCAN+U the crystal would distort along that vibration. Moving the atoms along the vibration at 30i cm⁻¹ would lower the space group to P-1.", "The polar mode at 43 cm⁻¹ is so soft that a small error in the forces would move it far.", "The remaining notes are on the crystal's structure and ground state.", "The magnetic order is undecided, since the lowest states are too close to rank with confidence.", "The gap depends on the order: in r²SCAN+U and on the same k-points, another state, with a net moment of 1.0 μB per formula unit, has a gap that is 0.19 eV narrower."]}, "run_times": {"this_property": ["r²SCAN+U finite-difference Γ-point phonons with their ground state, 2 runs (14 atoms, spin-polarised): 11 min (128 k-points) and 39 min (432 k-points) on 16 vCPUs (AMD EPYC).", "r²SCAN+U single point with Berry-phase polarisation, 22 runs (14 atoms, 245 k-points, spin-polarised): 19 to 61 s each on 16 vCPUs (AMD EPYC), summing to 14 min.", "HSE06 single point (14 atoms, 45 k-points, spin-polarised): 6.1 min on 16 vCPUs (AMD EPYC).", "HSE06 DFPT permittivity and Born charges with their ground state (14 atoms, 45 k-points, further k-points of its own for the field's response, spin-polarised): 7.2 min on 32 vCPUs (AMD EPYC).", "Together these used 22 vCPU-hours."]}}